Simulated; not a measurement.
{"formula": "Ca3Ga2Cl8", "space_group": "C2/m", "property": "relaxed structure and formation energy", "method": {"name": "r²SCAN+rVV10", "program": "dft", "known_error": "On layered crystals in our tests, it missed measured formation enthalpies by 0.08 eV per atom and volumes by 1.9% on average. Its competing phases and elements may have used any of our builds. Put on one zero, their energies agreed within 0.13 meV per atom in nine of ten, but about one magnetic run in fifty ended in another state."}, "notes": ["A learned potential took the relaxation's first steps, and DFT finished it. No distortion of lower symmetry was looked for, except any that an order of spins or orbitals brings, so the crystal may be unstable against one.", "The hull is built from a list of measured and predicted phases of these elements, in the same method. Most of those were relaxed by a learned potential and then loosely by DFT, which in a few left the potential's cell as it was.", "A label such as Ca1 counts that element's sites, in the structure's order.", "The formation energy is relative to fcc Ca, α-Ga and Cl₂ molecules.", "Our list of phases has no other structure of this formula, so none was compared.", "The gap of a halide in r²SCAN+rVV10 is typically 25 to 35% too narrow, by our tests."], "values": {"formation_energy_eV_per_atom": -2.133, "energy_above_hull_meV_per_atom": 101, "cohesive_energy_eV_per_atom": 3.92, "band_gap_eV": 4.39, "gap_is_direct": false, "least_direct_gap_eV": 4.43, "density_g_per_cm3": 2.34, "volume_Å3_per_atom": 29.62, "magnetic_order": "none", "dimensions_of_bonding": 2, "is_polar": false, "nearest_neighbours_Å": {"Ca–Cl": 2.7, "Ga–Cl": 2.84}, "neighbours": {"Ca1": "6 Cl (4 at 2.72 and 2 at 2.73 Å) [CaCl₆ octahedron, angles 85 to 95°]", "Ca2": "6 Cl (2 at 2.70, 2 at 2.73 and 2 at 2.77 Å) [CaCl₆ octahedron, angles 83 to 95°]", "Ga": "6 Cl (3 at 2.84 to 2.85 and 3 at 3.30 to 3.33 Å)", "Cl1": "3 Ca (1 at 2.73 and 2 at 2.77 Å) and 1 Ga at 3.33 Å", "Cl2": "2 Ca at 2.70 Å and 1 Ga at 2.84 Å", "Cl3": "2 Ca at 2.72 and 2.73 Å and 2 Ga at 2.85 and 3.30 Å"}, "shortest_distances_of_other_pairs_Å": {"Ca–Ca": 3.89}, "lowest_mixture_of_other_formulas": [{"formula": "CaCl2", "space_group": "Pbca", "share_of_atoms": 0.692, "formation_energy_eV_per_atom": -2.808, "structure_is_by_analogy": true}, {"formula": "GaCl2", "space_group": "C2/m", "share_of_atoms": 0.231, "formation_energy_eV_per_atom": -1.258, "structure_is_by_analogy": true}, {"formula": "Ga", "share_of_atoms": 0.077}], "energy_above_that_mixture_meV_per_atom": 101}, "structure": {"cell": {"a": 14.646, "b": 8.025, "c": 6.927, "beta": 108.92}, "sites": [["Ca", "2a", 0, 0, 0], ["Ca", "4h", 0, 0.2579, 0.5], ["Ga", "4i", 0.2828, 0, 0.8502], ["Cl", "4i", 0.1043, 0, 0.4065], ["Cl", "4i", 0.3862, 0, 0.5669], ["Cl", "8j", 0.1089, 0.2386, 0.9016]], "relaxed_in": "r²SCAN+rVV10", "before_relaxation": {"source": "a calculated one from the Alexandria database", "space_group": "C2/m", "cell": {"a": 14.854, "b": 8.221, "c": 7.053, "beta": 108.71}, "sites": [["Ca", "2a", 0, 0, 0], ["Ca", "4h", 0, 0.257, 0.5], ["Ga", "4i", 0.2856, 0, 0.8548], ["Cl", "4i", 0.1021, 0, 0.4041], ["Cl", "4i", 0.3905, 0, 0.5718], ["Cl", "8j", 0.1098, 0.2317, 0.897]]}}, "notes_on_the_results": {"notes": ["Through its 6 Cl, Ca1 shares edges with 4 Ca and 2 Ga, and corners with 6 Ga. Through its 6 Cl, Ca2 shares edges with 4 Ca and 2 Ga, and corners with 4 Ga. Through its 6 Cl, Ga shares edges with 3 Ca and 2 Ga, and corners with 7 Ca.", "The strongest bonds, judged by their lengths, form layers, and the shortest contact between those is Ga–Cl at 3.30 Å.", "The CaCl₂ in the mixture lies 10 meV per atom below a measured form, which is in space group Pnnm (COD 1011280).", "The GaCl₂ in the mixture lies 30 meV per atom below a measured form, which is in space group Pnna (COD 2107309).", "No moments survive from a start with parallel spins.", "The band gap is indirect, from a point near k = (0.31, 0.13, 0.28) to the zone-boundary point k = (1, 0, 0). The least direct gap lies at the zone-boundary point k = (1, 0, 0). Here k is in the reciprocal axes of the conventional cell."]}, "run_times": {"relaxation_and_ground_state": ["The learned potential PET-MAD, first guess at the structure, which DFT may not use (13 atoms): 12 s on 4 vCPUs (AMD EPYC).", "r²SCAN+rVV10 single point (13 atoms, 30 k-points, spin-polarised): 7 s on 4 vCPUs (AMD EPYC).", "r²SCAN+rVV10 relaxation, 2 runs (13 atoms): 15 s (30 k-points, 7 steps) and 16 s (120 k-points, 2 steps) on 16 vCPUs (Intel Xeon).", "r²SCAN+rVV10 single point with band energies, 2 runs (13 atoms, 30 k-points): 14 s (bands at 48 k-points) and 15 s (bands at 77 k-points) on 16 vCPUs (Intel Xeon).", "r²SCAN+rVV10 single point with band energies (13 atoms, 30 k-points, bands at 15 k-points): 19 s on 4 vCPUs (Intel Xeon).", "Together these used 19 vCPU-minutes."]}}